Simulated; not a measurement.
{"formula": "CaBiTi(PO4)3", "space_group": "R3c", "property": "orbital make-up of the electronic states", "method": {"name": "r²SCAN, with Löwdin's projections of the states", "program": "our DFT code", "known_error": "In our tests on 61 crystals, our DFT code and VASP agreed within 0.05 eV on a centre and 1 point on a share nine times in ten, but another choice of orbitals often changes a share by 10 to 60% of itself, and typically moves a centre by 0.1 eV, or by 0.3 for an early metal's d and 0.7 for a metal's p."}, "notes": ["Our DFT code projects the states on free atoms' orbitals, made orthogonal by Löwdin's method, and our own script averages over energy, so counts and shares are approximate.", "A shell's centre is the mean energy of the middle 80% of its filled states, over all its element's atoms, and its marks are the means around their 10% and 90% points. Its count includes its share of the bonds, so a formally empty shell has one too.", "What a shell has below the lowest energy that is counted, as in the 2s bands of N, O and F, is left out, so its count can be short.", "Energies are from the valence-band top, and states are counted down to −12 eV, or −17 for Bi 6s. A shell may have gaps between its marks, so its centre is a mean and needn't be a level. Weight in a distant band can pull a mark far out, and the centre too.", "The shares of the highest filled and the lowest empty state are means over any states that are degenerate with them. Those within 0.3 eV can differ, since a flatter band nearby can outweigh that state.", "The rest of the states lies in shells that aren't named, such as most elements' outer s, or in no orbital, as between the atoms. Most metals' empty p shells aren't projected on, so their neighbours' counts and shares take in part of that weight.", "The empty d shell of Ca is projected on for the shares, and not for the counts.", "The d shell of Ca is wide enough to take in part of the neighbours' states, so its weight in the filled states can be too high.", "These states are calculated without spin–orbit coupling, which would split Bi 6p.", "The remaining notes are on the crystal's structure and ground state.", "The gap in r²SCAN is typically 20 to 30% too narrow, by our tests."], "caution": "The crystal's structure or ground state is in some doubt; see the notes after the results.", "structure": {"cell": {"a": 8.902, "c": 20.927}, "sites": [["Ca", "6a", 0, 0, 0.0086], ["Bi", "6a", 0, 0, 0.1725], ["Ti", "6a", 0, 0, 0.3504], ["P", "18b", 0.0191, 0.3499, 0.4172], ["O", "18b", 0.0162, 0.1747, 0.4206], ["O", "18b", 0.0696, 0.4209, 0.3504], ["O", "18b", 0.1544, 0.4939, 0.7612], ["O", "18b", 0.1549, 0.4757, 0.4685]], "relaxed_in": "r²SCAN", "starting_structure": "a calculated one from the Materials Project"}, "values": {"filled_shells": {"Bi 6s": {"electrons_per_atom": 1.8, "centre_eV": -7.56, "lower_mark_eV": -10.9, "upper_mark_eV": -0.4}, "Bi 6p": {"electrons_per_atom": 1.2, "centre_eV": -5.12, "lower_mark_eV": -7.5, "upper_mark_eV": -1.6}, "Ti 3d": {"electrons_per_atom": 1.9, "centre_eV": -4.62, "lower_mark_eV": -8.0, "upper_mark_eV": -2.1}, "P 3p": {"electrons_per_atom": 1.0, "centre_eV": -5.75, "lower_mark_eV": -7.3, "upper_mark_eV": -3.3}, "O 2p": {"electrons_per_atom": 5.0, "centre_eV": -3.55, "lower_mark_eV": -7.2, "upper_mark_eV": -1.2}}, "shares_within_0.3_eV_of_the_valence_band_top_percent": {"O 2p": 72, "Bi 6s": 19, "Bi 6p": 4, "Ti 3d": 1, "P 3p": 1, "the rest": 3}, "shares_within_0.3_eV_of_the_conduction_band_bottom_percent": {"Ti 3d": 80, "O 2p": 15, "P 3p": 1, "the rest": 3}, "shares_of_the_highest_filled_state_percent": {"O 2p": 70, "Bi 6s": 20, "Bi 6p": 6, "Ti 3d": 1, "the rest": 3}, "shares_of_the_lowest_empty_state_percent": {"Ti 3d": 81, "O 2p": 13, "P 3p": 1, "the rest": 4}}, "ground_state": {"method": "r²SCAN", "program": "our DFT code", "energy_above_hull_meV_per_atom": 93, "magnetic_order": "none"}, "notes_on_the_results": {"notes": ["The remaining notes are on the crystal's structure and ground state.", "The crystal's relaxation moved far from the starting structure."]}, "run_times": {"this_property": ["Our DFT code, r²SCAN single point with density of states, 2 runs (36 atoms, 4×4×4 k-mesh, 8×8×8 k-mesh for the density of states): 58 s to 2.0 min each on 16 vCPUs.", "Of these, the runs added for the analysis of the shells (methods run: r²SCAN) used 32 vCPU-minutes.", "Of these, the runs added for the analysis of the band edges (methods run: r²SCAN) used 15 vCPU-minutes.", "A calculation may also rest on runs that weren't added for it."]}}